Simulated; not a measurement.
{"formula": "RbHgF5", "space_group": "C2/m", "property": "Bader charges", "method": {"name": "r²SCAN, with Bader's analysis of the density", "program": "our DFT code", "known_error": "In our tests on over 100 crystals, our DFT code's and VASP's mean charges of an element differed by 0.01 e in the median, and by about 0.3 e at most, in perchlorates, where our DFT code's match a calculation with all the electrons."}, "notes": ["Sites are numbered by element in the order of the structure's list, and are given only where an element's atoms differ by 0.05 e or more.", "A Bader charge is not an oxidation state: in a salt it's usually smaller, and in an alloy it also counts how the atoms share the space.", "Our own script averages the atoms' charges, and gives any maximum of the density on a bond between two like atoms of a non-metal or metalloid to those atoms.", "The values leave out spin–orbit coupling.", "The remaining notes are on the crystal's structure and ground state.", "The ground state's two gaps alone don't show whether spin–orbit coupling has inverted the bands."], "caution": "The crystal's structure or ground state is in some doubt; see the notes after the results.", "values": {"mean_charges_e": {"Rb": 0.94, "Hg": 1.93, "F": -0.57}, "charges_of_unlike_sites_e": {"F1": -0.8, "F2": -0.52, "F3": -0.51}, "mean_basin_volumes_Å3": {"Rb": 25.9, "Hg": 14.2, "F": 16.3}}, "structure": {"cell": {"a": 10.853, "b": 8.692, "c": 7.658, "beta": 135.24}, "sites": [["Rb", "4i", 0.2035, 0, 0.4053], ["Hg", "4e", 0.25, 0.25, 0], ["F", "4i", 0.159, 0, 0.9986], ["F", "8j", 0.0057, 0.2895, 0.7033], ["F", "8j", 0.2119, 0.308, 0.2024]], "relaxed_in": "r²SCAN", "starting_structure": "a calculated one from the Alexandria database"}, "ground_state": {"method": "r²SCAN", "program": "our DFT code", "energy_above_hull_meV_per_atom": 1, "magnetic_order": "none"}, "notes_on_the_results": {"notes": ["The basins leave out 5% of the cell, where the density is under 0.001 electrons per bohr³.", "The remaining notes are on the crystal's structure and ground state.", "In r²SCAN, a gap as narrow as this crystal's is often half the real one, or less."]}, "run_times": {"this_property": ["Our DFT code, r²SCAN single point with Bader charges (14 atoms, 7×7×7 k-mesh): 26 s on 16 vCPUs (Intel Xeon)."]}}